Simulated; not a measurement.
{"formula": "V12Ge3Sb", "space_group": "Pmmm", "property": "orbital make-up of the electronic states", "method": {"name": "r²SCAN, with Löwdin's projections of the states", "program": "our DFT code", "known_error": "In our tests on 61 crystals, our DFT code and VASP agreed within 0.05 eV on a centre and 1 point on a share nine times in ten, but another choice of orbitals often changes a share by 10 to 60% of itself, and typically moves a centre by 0.1 eV, or by 0.3 for an early metal's d and 0.7 for a metal's p."}, "notes": ["Our DFT code projects the states on free atoms' orbitals, made orthogonal by Löwdin's method, and our own script averages over energy, so counts and shares are approximate.", "A shell's centre is the mean energy of the middle 80% of its filled states, over all its element's atoms, and its marks are the means around their 10% and 90% points. Its count includes its share of the bonds, so a formally empty shell has one too.", "Energies are from the Fermi level, and states are counted down to −17 eV. A shell may have gaps between its marks, so its centre is a mean and needn't be a level. Weight in a distant band can pull a mark far out, and the centre too.", "Densities of states are of both spins, and are converged to about 5%, except beside narrow peaks and in dips. Those at the Fermi level are averaged over about 0.1 eV, so beside a steep edge they take in its tail.", "The rest of the states lies in shells that aren't named, such as most elements' outer s, or in no orbital, as between the atoms. Most metals' empty p shells aren't projected on, so their neighbours' counts and shares take in part of that weight.", "These states are calculated without spin–orbit coupling, which would split Sb 5p."], "caution": "The crystal's structure or ground state is in some doubt; see the notes after the results.", "structure": {"cell": {"a": 4.779, "b": 4.799, "c": 9.531}, "sites": [["V", "2i", 0.2553, 0, 0], ["V", "2j", 0.2405, 0, 0.5], ["V", "2r", 0, 0.5, 0.1242], ["V", "2r", 0, 0.5, 0.3675], ["V", "4v", 0.5, 0.2451, 0.2428], ["Ge", "1f", 0.5, 0.5, 0], ["Ge", "2q", 0, 0, 0.249], ["Sb", "1h", 0.5, 0.5, 0.5]], "relaxed_in": "r²SCAN", "starting_structure": "a calculated one from the Alexandria database"}, "values": {"filled_shells": {"V 3d": {"electrons_per_atom": 4.0, "centre_eV": -1.45, "lower_mark_eV": -3.8, "upper_mark_eV": -0.2}, "Ge 4s": {"electrons_per_atom": 1.3, "centre_eV": -9.55, "lower_mark_eV": -10.1, "upper_mark_eV": -7.2}, "Ge 4p": {"electrons_per_atom": 3.3, "centre_eV": -3.54, "lower_mark_eV": -5.3, "upper_mark_eV": -1.5}, "Sb 5s": {"electrons_per_atom": 1.4, "centre_eV": -10.99, "lower_mark_eV": -11.5, "upper_mark_eV": -8.1}, "Sb 5p": {"electrons_per_atom": 3.7, "centre_eV": -4.5, "lower_mark_eV": -5.7, "upper_mark_eV": -2.1}}, "states_at_the_fermi_level_per_eV_per_atom": 1.2, "mean_states_per_eV_per_atom_in_ranges_from_the_fermi_level": {"−1.5 to 0 eV": 1.21, "−0.3 to 0 eV": 1.6, "0 to 0.3 eV": 0.67, "0 to 1.5 eV": 0.63}, "shares_at_the_fermi_level_percent": {"V 3d": 90, "Ge 4p": 2, "the rest": 7}, "states_at_the_fermi_level_per_eV_per_atom_of_its_element": {"V 3d": 1.44, "Ge 4s": 0.013, "Ge 4p": 0.15, "Sb 5s": 0.01, "Sb 5p": 0.087}}, "ground_state": {"method": "r²SCAN", "program": "our DFT code", "energy_above_hull_meV_per_atom": 10, "magnetic_order": "ferrimagnetic", "kind_of_order_is_decided_in_this_method": false}, "notes_on_the_results": {"notes": ["Within 1.5 eV of the Fermi level the density of states, per eV and atom and averaged over about 0.1 eV, is highest (1.63) at −0.15 eV. It stays above half of that from −0.78 to +0.13 eV. Within 1.5 eV of the Fermi level it is lowest (0.34) at +0.35 eV.", "The remaining notes are on the crystal's structure and ground state.", "The magnetic order is undecided, since the lowest states are too close to rank with confidence. DFT often gives a metal weak moments that the real one lacks, so this one's may not be real."]}, "run_times": {"this_property": ["Our DFT code, r²SCAN single point with density of states (16 atoms, 256 k-points, 1,372-point k-mesh for the density of states, spin-polarised): 9.2 min on 16 vCPUs (AMD EPYC)."]}}